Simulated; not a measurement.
{"formula": "C5H7N3O2S", "space_group": "P2_1/c", "property": "Bader charges", "method": {"name": "r²SCAN+rVV10, with Bader's analysis of the density", "program": "our DFT code", "known_error": "In our tests on over 100 crystals, our DFT code's and VASP's mean charges of an element differed by 0.01 e in the median, and by about 0.3 e at most, in perchlorates, where our DFT code's match a calculation with all the electrons."}, "notes": ["Sites are numbered by element in the order of the structure's list, and are given only where an element's atoms differ by 0.05 e or more.", "A Bader charge is not an oxidation state: in a salt it's usually smaller, and in an alloy it also counts how the atoms share the space.", "Our own script averages the atoms' charges, and gives any maximum of the density on a bond between two like atoms of a non-metal or metalloid to those atoms."], "caution": "The crystal's structure or ground state is in some doubt; see the notes after the results.", "values": {"mean_charges_e": {"C": 0.49, "H": 0.1, "O": -0.53, "N": -0.75, "S": 0.2}, "charges_of_unlike_sites_e": {"C1": 0.32, "C2": 0.86, "C3": 0.81, "C4": -0.13, "C5": 0.57, "H1": 0.1, "H2": 0.05, "H3": 0.1, "H4": 0.1, "H5": 0.09, "H6": 0.16, "H7": 0.09, "N1": -1.3, "N2": 0.23, "N3": -1.2}, "mean_basin_volumes_Å3": {"C": 8.7, "H": 6.0, "O": 16.6, "N": 11.2, "S": 25.0}}, "structure": {"cell": {"a": 7.493, "b": 6.476, "c": 15.467, "beta": 107.73}, "sites": [["C", "4e", 0.0565, 0.1656, 0.3915], ["C", "4e", 0.2643, 0.098, 0.5492], ["C", "4e", 0.2677, 0.6475, 0.954], ["C", "4e", 0.3406, 0.1991, 0.2092], ["C", "4e", 0.3866, 0.6961, 0.0391], ["H", "4e", 0.047, 0.5665, 0.1537], ["H", "4e", -0.0123, 0.2275, 0.9256], ["H", "4e", 0.1291, 0.2527, 0.3522], ["H", "4e", 0.3031, 0.0649, 0.2424], ["H", "4e", 0.3044, 0.1595, 0.7381], ["H", "4e", 0.4723, 0.6675, 0.5582], ["H", "4e", 0.4893, 0.1943, 0.2161], ["O", "4e", 0.1438, 0.6799, 0.8011], ["O", "4e", 0.3129, 0.5694, 0.3788], ["N", "4e", 0.1889, 0.0429, 0.461], ["N", "4e", 0.239, 0.7575, 0.8737], ["N", "4e", 0.3844, 0.543, 0.0978], ["S", "4e", 0.2038, 0.1745, 0.0916]], "relaxed_in": "r²SCAN+rVV10", "starting_structure": "a measured one from the Crystallography Open Database"}, "ground_state": {"method": "r²SCAN+rVV10", "program": "our DFT code", "energy_above_hull_meV_per_atom": 392, "magnetic_order": "none"}, "notes_on_the_results": {"notes": ["The remaining notes are on the crystal's structure and ground state.", "Its volume ends 8% smaller than in the measured structure from which it began. The calculation leaves out thermal and zero-point expansion.", "Another structure of this formula, in space group P2_1/c too, made of separate C₅H₇O₂N₃S molecules whose atoms are bonded differently, lies 216 meV per atom below the crystal.", "In our tests on crystals of molecules, so narrow a gap in r²SCAN+rVV10 was typically 25 to 40% narrower than HSE06's, which may itself be too narrow."]}, "run_times": {"this_property": ["Our DFT code, r²SCAN+rVV10 single point with Bader charges (72 atoms, 60 k-points): 61 s on 16 vCPUs (Intel Xeon)."]}}